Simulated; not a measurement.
{"formula": "Hf3Ta3FeGa2", "space_group": "P-62m", "property": "magnetic ground state among collinear orders", "method": {"name": "r²SCAN", "program": "dft", "known_error": "On metals of V to Ni other than oxides and halides in our tests, it told rightly whether a magnet has a net moment or is an antiferromagnet in 82 of 96, made strong magnets' net moments 14% too large on average, and gave moments to 13 of 22 that have no magnetic order. Its competing phases and elements may have used any of our builds. Put on one zero, their energies agreed within 0.13 meV per atom in nine of ten, but about one magnetic run in fifty ended in another state."}, "notes": ["The moments are spins alone, and a site's is that within a sphere whose radius is about 0.4 of its atom's shortest bond.", "The values with spin–orbit coupling rest on a further run, with no atom moved and the spins started along c. All the others leave it out.", "r²SCAN puts the magnetic metals Cr, Fe and Co too low in energy beside many of their compounds, so one that has been made can seem unstable, most of all where that element is among its competing phases.", "Plain r²SCAN's moments in the antiferromagnetic metals that we tested were about right where the measured ones are large, but 1 to 2 μB too high where those are about 2 μB or less. Plain r²SCAN also gives moments, small or large, to many metals that have no magnetic order."], "caution": "Some of these results are doubtful; see the notes after them.", "structure": {"cell": {"a": 7.521, "c": 3.256}, "sites": [["Hf", "3f", 0.4022, 0, 0], ["Ta", "3g", 0.7525, 0, 0.5], ["Fe", "1a", 0, 0, 0], ["Ga", "2d", "1/3", "2/3", 0.5]], "relaxed_in": "r²SCAN", "starting_structure": "a calculated one from the Open Quantum Materials Database"}, "values": {"magnetic_order": "antiferromagnetic", "kind_of_order_is_decided_in_this_method": true, "net_moment_μB_per_formula_unit": 0.0, "site_moments_μB": {"Ta": [0.04, -0.04], "Fe": [0.45, -0.45]}, "with_spin_orbit": {"sizes_of_spin_moments_μB": {"Fe": 0.49}}, "without_it_on_the_same_k_points": {"sizes_of_spin_moments_μB": {"Fe": 0.48}}, "list_of_orders": [{"order": "parallel spins", "energy_meV_per_magnetic_atom": -4.1}, {"order": "the ground state's order (spins opposed in 2/3 of the Fe–Fe pairs at 7.51 Å)", "energy_meV_per_magnetic_atom": -3.7}, {"order": "no moments", "energy_meV_per_magnetic_atom": 0}]}, "ground_state": {"method": "r²SCAN", "program": "dft", "energy_above_hull_meV_per_atom": 55}, "notes_on_the_results": {"notes": ["By their coarse meshes of k-points, the list's energies can be several meV off.", "Spins are parallel out to 6.51 Å, and opposed in 2/3 of the Fe–Fe pairs at 7.52 Å and in 2/3 at 8.19 Å. The spins form alternating (100) layers, 6.5 Å apart. DFT often gives a metal weak moments that the real one lacks, so this one's may not be real.", "This is the lowest state found from 11 collinear starts. The list's distances and energies, per Fe, are from rougher runs with fewer k-points, on the structure relaxed from parallel spins. With the two compared states relaxed and with the full k-points, this state lies 5.7 meV per Fe below parallel spins."]}}